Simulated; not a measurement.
{"formula": "YInSn2", "space_group": "P4/mmm", "property": "plasma frequency and Fermi velocity", "method": {"name": "r²SCAN", "program": "The DFT code and BoltzTraP2 26.3.1", "known_error": "In our tests on 28 metals, its plasma frequencies missed the measured ones by 13% in the median and were mostly too high, most of all in the magnets Fe and FeSn, at 1.7 and 2.6 times the measured."}, "notes": ["BoltzTraP2 interpolated the bands from 1210 irreducible k-points. The sums over the Fermi surface are at 300 K, without spin–orbit coupling. The plasma frequency is Drude's, unscreened. All electrons are taken to have one mean free path λ, which isn't calculated. Correlations that make electrons heavier are left out.", "The remaining notes are on the crystal's structure and ground state.", "r²SCAN puts grey tin, the reference for Sn, about 0.1 eV per atom too far below white tin, the metal (against the real difference in Mehl et al., arXiv:2010.07168). So a metal's formation energy can be about 0.1 eV too high for each Sn atom, as our fit to measured intermetallics also finds, with a wide scatter. That changes its energy above the hull only where elemental Sn is a competing phase."], "structure": {"cell": {"a": 4.733, "c": 4.548}, "sites": [["Y", "1a", 0, 0, 0], ["In", "1c", 0.5, 0.5, 0], ["Sn", "2e", 0, 0.5, 0.5]], "relaxed_in": "r²SCAN", "starting_structure": "a calculated one from the Alexandria database"}, "values": {"plasma_frequency_eV": 6.86, "rms_fermi_velocity_1e5_m_per_s": 10.5, "resistivity_times_mean_free_path_1e-16_ohm_m2": 11.7, "lowest_plasma_frequency_eV": 6.84, "highest_plasma_frequency_eV": 6.89, "resistivity_times_mean_free_path_along_best_axis_1e-16_ohm_m2": 11.7, "resistivity_times_mean_free_path_along_worst_axis_1e-16_ohm_m2": 11.8}, "ground_state": {"method": "r²SCAN", "program": "dft", "energy_above_hull_meV_per_atom": 36, "magnetic_order": "none"}, "notes_on_the_results": {"notes": ["The plasma frequency is 6.84 eV in the ab plane and 6.89 along c, with a root mean square of 6.86. On their own k-mesh, these sums have 0.41 states per eV and atom at the Fermi level.", "The resistivity times λ is 11.7 × 10⁻¹⁶ Ω m² in the ab plane and 11.8 along c, with a harmonic mean of 11.7."]}, "run_times": {"this_property": ["r²SCAN single point with band energies, 6 runs (4 atoms, 432 k-points): from 10 s (bands at 80 k-points) to 19 s (bands at 320 k-points) on 4 vCPUs (AMD EPYC), summing to 89 s.", "r²SCAN single point with band energies (4 atoms, 432 k-points, bands at 1,210 k-points): 11 s on 16 vCPUs (AMD EPYC).", "BoltzTraP2, band interpolation and Boltzmann transport, 4 runs (4 atoms, 3 bands): from 7 s (484 irreducible k-points) to 14 s (1,210 irreducible k-points) on 4 vCPUs, summing to 39 s.", "Together these used 11 vCPU-minutes."]}}